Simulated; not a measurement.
{"formula": "MgCdO2", "space_group": "I-42d", "property": "refractive index and optical absorption", "method": {"name": "r²SCAN by independent particles, moved to HSE06's gap, without excitons, local fields, phonons or spin–orbit coupling", "program": "dft", "known_error": "In our tests on 54 crystals with direct gaps over 1.2 eV, it missed the refractive index measured below the gap by 3% on average, while Abbe numbers were about a quarter too high, and absorption near the edge was often only half the measured."}, "notes": ["The onsets share the error of HSE06's gap. In our tests on 31 oxides and halides of Zn, Cd, Ga, In, Ge, Sn or Sb, HSE06's gap was nearly always narrower than the measured one, by 0.55 eV on average.", "The remaining notes are on the crystal's structure and ground state.", "The gap of an oxide of Zn, Cd, In or tetravalent Sn in r²SCAN is often half the real one."], "caution": "The crystal's structure or ground state is in some doubt; see the notes after the results.", "structure": {"cell": {"a": 4.856, "c": 9.39}, "sites": [["Mg", "4a", 0, 0, 0], ["Cd", "4b", 0, 0, 0.5], ["O", "8d", 0.2089, 0.25, 0.125]], "relaxed_in": "r²SCAN", "starting_structure": "a calculated one from the Alexandria database"}, "values": {"refractive_index_at_long_wavelengths": 1.89, "electronic_permittivity": 3.57, "refractive_index_at_589_nm": 1.98, "birefringence_at_long_wavelengths": 0.013, "birefringence_at_589_nm": 0.003, "abbe_number": null, "onset_of_direct_absorption_at_1_per_μm_eV": 2.69, "onset_above_band_gap_eV": 0.04, "onset_of_direct_absorption_at_10_per_μm_eV": 3.32, "direct_absorption_at_589_nm_per_μm": 0, "efficiency_of_an_ideal_solar_cell_0.5_μm_thick_by_direct_absorption_percent": 8.7}, "ground_state": {"method": "r²SCAN", "program": "dft", "energy_above_hull_meV_per_atom": 111, "magnetic_order": "none"}, "notes_on_the_results": {"notes": ["Every transition is moved up by 0.98 eV, which makes the least direct gap 2.65 eV, as in HSE06. That is also its band gap.", "The transition across r²SCAN's least direct gap, at Γ, is allowed: its Kane energy 2|p|²/m is 1.50 eV, as a mean over polarisations (0.00 across c and 4.5 along c).", "Some polarisation reaches 1 per μm at 2.65 eV, and at 2.82 eV all of them do, a spread of 0.16 eV. By axis, it is first reached at 2.82 eV across c and 2.65 eV along c.", "Up to 10 eV, the mean ε₂, smoothed by 0.1 eV, has peaks of 1.8 at 6.4 eV and 3.3 at 8.9 eV.", "The mean index rises by 0.1138 from 656 to 486 nm, for an Abbe number of 8.6, which doesn't count, since the crystal absorbs at or near those wavelengths.", "Sunlight (AM1.5G) offers 4.5 mA/cm² above the band gap of 2.65 eV, of which a film 500 nm thick on a mirror, with no reflection at its front, absorbs 4.0. With only the radiative loss of a perfect absorber with that gap, a film's efficiency would be 8.7%.", "The remaining notes are on the crystal's structure and ground state.", "Another structure of this formula, one from OQMD in space group R-3m, lies 53 meV per atom below the crystal."]}, "run_times": {"this_property": ["HSE06 single point with band energies (8 atoms, 75 k-points, bands at 4 k-points): 17 s on 16 vCPUs (AMD EPYC).", "r²SCAN single point with independent-particle optics, 2 runs (8 atoms, 128 k-points): 11 s (1 k-point for the optics, 13 empty bands) and 70 s (25 empty bands, k·p interpolation between the k-points) on 4 vCPUs (AMD EPYC).", "Together these used 9.9 vCPU-minutes."]}}